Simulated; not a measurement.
{"material": "A free film of wurtzite (P6₃mc) ZnO with (10-10) faces, 2 layers of cations thick, at its crystal's own lattice, bare", "series": ["A free film of wurtzite (P6₃mc) ZnO with (10-10) faces, at its crystal's own lattice, bare. What changes is the thickness.", "A free film of a compound in the phase wurtzite (P6₃mc) with (10-10) faces, 2 layers of cations thick, at its crystal's own lattice, bare. What changes is the compound."], "method": "Plane-wave PAW DFT in VASP 6.6.1, with static nuclei and a 600 eV cutoff, on a neutral periodic film of Zn4O4 with 14 Å of vacuum and a dipole correction. It was cut from the crystal's r²SCAN+rVV10 structure (indexed on a cell of 3.231, 3.231 and 5.200 Å at 90.0°, 90.0° and 120.0°), with a face of 3.231 × 5.200 Å at 90.0°. Energies are on a 3×3 k-mesh that is shifted off Γ. Levels are on a 6×4 one with Γ, which can miss a band's edge, and so are HSE06's energies, as differences from r²SCAN+rVV10's. One-shot HSE06 is HSE06's energy and levels on r²SCAN+rVV10's orbitals, without self-consistency. There is no vibrational energy, substrate or electrode. The learned potential PET-MAD, with an electrostatic term of ours, relaxed 139 arrangements of a face on 1 cut between the layers of cations, with the inside held, and then 32 whole films. With its steps, r²SCAN+rVV10 relaxed 3 structures, and this is the lowest. The others ended +0.01 and +0.01 eV from it. One that only DFT keeps may have little or no barrier against leaving its phase. No larger cell was searched, and no other phase unless the film fell into it. Every atom was free, with no symmetry. The other functionals' values are single points on that structure and on its crystal's. By our own marks, a film keeps its phase if at most a twentieth of its middle layers' bonds break, as few are new, and as vectors they lie within 0.28 Å of the crystal's on average. A bond that moves by over 1.2 Å counts as broken.", "known_errors": ["r²SCAN+rVV10's bare surface energies, as means over Wulff shapes, against 17 measured on oxides, nearly all by calorimetry on powders: 28% off on average (our mark is 25%), and 7 are too large in size; the changes between them are 79% off (mark 50%), and 37 of 49 go the right way. This missed our marks. The measurements disagree too: monoclinic ZrO2 has 3.45 J/m² by its heat of solution (Radha et al., 2009), and 1.93 by that of adsorbing water (Drazin and Castro, 2015).", "r²SCAN+rVV10's shifts of the outer atoms, against 18 from diffraction on TiO2, Al2O3, MgO and ZnO: 64% off on average (our mark is 40%), and 12 are too large in size; 16 of 18 have the right sign. This missed our marks.", "The crystals' ionisation energies in HSE06, one-shot or self-consistent, against 9 from photoemission on oxides and GaN: 7% off on average (our mark is 10%), and 3 are too large in size; the changes between them are 71% off (mark 50%), and 24 of 27 go the right way. This missed our marks.", "A search with twice the effort, from another seed, found a lower form, by over 0.02 J/m², in 0 of 40 bare films that keep their phase. The largest gain was 0.00 J/m², or 0% of their mean surface energy.", "The records give the forms so found, but a film with no such start may have missed as much.", "In PBEsol, Quantum ESPRESSO's energies for each area differ from VASP's by 1.1% on average, in 82 of our bare films.", "On average over the 27 of our bare ZnO films that had both, one-shot HSE06 differs from self-consistent HSE06 by 0.4% in the energy for each area, +0.32 eV (+5.0%) in the ionisation energy and +0.09 eV (+3.4%) in the gap."], "doubts": ["Some of these results are doubtful; see the notes after them."], "thickness_at_the_crystal's_density_nm": 0.56, "r²SCAN+rVV10_phase": "Of the 8 bonds that its middle has as cut, it has broken 3, and it has made 1 new. As vectors they lie 0.87 Å from the crystal's. The coordination there is 3.3. So it has left its phase, as it was cut.", "energies": {"about": "The film's energy over that of its crystal, for the area of its two faces, so it's their mean.", "excess_energy_J_per_m2": {"r²SCAN+rVV10": 1.198, "r²SCAN": 1.03, "PBEsol": 0.912, "LDA": 1.029, "one-shot HSE06": 0.912, "HSE06": 0.909, "spread_as_percent_of_the_main_value": 24}, "the_compound's_usual_phase": "wurtzite (P6₃mc)", "the_film's_energy_over_that_phase's_crystal_meV_per_cation": {"r²SCAN+rVV10": 627.9, "r²SCAN": 539.9, "PBEsol": 478.3, "LDA": 539.5, "one-shot HSE06": 478.1, "HSE06": 476.7}}, "r²SCAN+rVV10_stress": {"about": "The film's stress beyond its crystal's, as the mean of its two faces. It's positive where a face would shrink, and x is along the cell's first axis.", "excess_stress_N_per_m": {"xx": -1.97, "yy": -2.45, "xy": 0.0}}, "levels_eV": {"the_top's_vacuum_over_the_bottom's": {"r²SCAN+rVV10": 0.0, "r²SCAN": 0.0, "PBEsol": 0.0, "LDA": 0.0, "HSE06": 0.0}, "about_the_edges": "Against the vacuum beside each face. The film's own edges are its last filled and first empty levels, wherever in the film they lie.", "the_film's_own_edges": {"r²SCAN+rVV10": {"top": {"ionisation_energy": 5.89, "electron_affinity": 4.23}, "bottom": {"ionisation_energy": 5.89, "electron_affinity": 4.23}, "gap": 1.66}, "one-shot HSE06": {"top": {"ionisation_energy": 7.0, "electron_affinity": 3.96}, "bottom": {"ionisation_energy": 7.0, "electron_affinity": 3.96}, "gap": 3.04}, "HSE06": {"top": {"ionisation_energy": 6.71, "electron_affinity": 3.76}, "bottom": {"ionisation_energy": 6.71, "electron_affinity": 3.76}, "gap": 2.94}}}, "r²SCAN+rVV10_structure": {"about": "Coordinations are Hoppe's effective ones, with their weighted bond lengths. An anion's charge is Bader's, with its hydrogens'. A face's anions are those down to 1.2 Å under its outer layer of cations.", "space_group_within_0.05_A": "P2/m", "its_cut_leaves_two_like_faces": true, "the_crystal": {"coordination": 4.0, "bond_A": 1.969, "bader_charge_e": 1.27, "anions": ["2 O on 4 cations at 1.97 Å, -1.27 e"]}, "layers_of_cations_from_the_top": {"coordination": [3.3, 3.3], "bond_A": [1.903, 1.903], "bader_charge_e": [1.24, 1.24]}, "spacings_between_them_A": [2.646], "their_changes_from_the_crystal's_percent": [-5.4], "each_face's_anions_and_any_foreign_ones_inside": {"top": ["1 O on 3 cations at 1.87 Å, -1.22 e", "1 O on 4 cations at 1.96 Å, -1.26 e"], "bottom": ["1 O on 3 cations at 1.87 Å, -1.22 e", "1 O on 4 cations at 1.96 Å, -1.26 e"]}, "cell_A": [[3.231, 0.0, 0.0], [0.0, 5.2, 0.0], [0.0, 0.0, 17.8]], "fractional_positions": {"O": "0.9993 0.0427 0.6073; 0.4998 0.5418 0.5498; 0.4987 0.9656 0.4501; 0.9991 0.4646 0.3927", "Zn": "0.9998 0.3852 0.5795; 0.4992 0.9105 0.5691; 0.4991 0.5968 0.4310; 0.9986 0.1221 0.4204"}}, "notes_on_the_results": {"doubts": ["This film has left the phase that it was cut from, so its values are those of what it became, and its energy for each area isn't that phase's surface energy. "]}, "run_times": ["a crystal's r²SCAN+rVV10 relaxation in VASP, with steps from PET-MAD, 4 runs (2 to 4 atoms): 198 to 322 s each on 8 vCPUs (AMD EPYC).", "a search of the faces with the learned potential PET-MAD, 2 runs (8 atoms): 84 to 91 s each on 16 vCPUs (AMD EPYC, Intel Xeon).", "a film's r²SCAN+rVV10 relaxation in VASP, with steps from PET-MAD, 3 runs (8 atoms): 322 to 502 s each on 8 vCPUs (Intel Xeon).", "a film's single points in VASP, in r²SCAN+rVV10, r²SCAN, PBEsol and the LDA, with Bader's charges by critic2 (8 atoms): 283 s on 8 vCPUs (Intel Xeon).", "a film's one-shot HSE06 single point in VASP, after one in r²SCAN+rVV10 (8 atoms): 293 s on 8 vCPUs (Intel Xeon).", "a film's HSE06 single point in VASP, after one in r²SCAN+rVV10 (8 atoms): 904 s on 16 vCPUs (Intel Xeon).", "a crystal's single points in VASP, in r²SCAN+rVV10, r²SCAN, PBEsol and the LDA, with Bader's charges by critic2, 2 runs (4 atoms): 141 to 258 s each on 8 vCPUs (AMD EPYC).", "a crystal's one-shot HSE06 single point in VASP, after one in r²SCAN+rVV10, 2 runs (4 atoms): 348 to 370 s each on 8 vCPUs (AMD EPYC).", "a crystal's HSE06 single point in VASP, after one in r²SCAN+rVV10, 2 runs (4 atoms): 1,445 to 2,383 s each on 32 vCPUs (AMD EPYC, Intel Xeon).", "a crystal's r²SCAN+rVV10 relaxation in VASP, with steps from PET-MAD (8 atoms): 727 s on 16 vCPUs (AMD EPYC)."]}